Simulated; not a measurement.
{"formula": "LaSbSe", "space_group": "Imm2", "property": "electric field gradients and quadrupole couplings", "method": {"name": "r²SCAN+rVV10", "program": "dft", "known_error": "These runs use's own PAW data, which differ from the ground state's."}, "notes": ["The gradients are for atoms at rest. Vzz is the tensor's principal value of largest size. A coupling is the size of eQVzz/h, for the isotope's tabulated quadrupole moment Q (Stone, IAEA, INDC(NDS)-0833, 2021). A site's number counts its element's sites in the structure's order.", "Spin–orbit coupling is left out, which can move the gradients at and beside Sb. In our tests it moved some heavy elements' by next to nothing, and Bi's in Bi₂Se₃ by over half."], "caution": "Some of these results are doubtful; see the notes after them.", "values": {"sites": {"La": {"Vzz_1e21_V_per_m2": 1.25, "asymmetry": 0.02, "isotope": "139La", "quadrupole_coupling_size_MHz": 6.21, "highest_NQR_line_MHz": 1.33}, "Sb1": {"Vzz_1e21_V_per_m2": -45.2, "asymmetry": 0.14, "Vzz_axis": "along b", "isotope": "121Sb", "quadrupole_coupling_size_MHz": 593, "highest_NQR_line_MHz": 177}, "Sb2": {"Vzz_1e21_V_per_m2": -45.3, "asymmetry": 0.1, "Vzz_axis": "along b", "isotope": "121Sb", "quadrupole_coupling_size_MHz": 594, "highest_NQR_line_MHz": 178}, "Se": {"Vzz_1e21_V_per_m2": -5.02, "asymmetry": 0.0}}}, "structure": {"cell": {"a": 4.252, "b": 18.529, "c": 4.256}, "sites": [["La", "4d", 0, 0.149, 0], ["Sb", "2a", 0, 0, 0.498], ["Sb", "2b", 0, 0.5, 0.5138], ["Se", "4d", 0, 0.3142, 0.0005]], "relaxed_in": "r²SCAN+rVV10", "starting_structure": "a calculated one from the Alexandria database"}, "ground_state": {"method": "r²SCAN+rVV10", "program": "dft", "energy_above_hull_meV_per_atom": null, "magnetic_order": "none"}, "notes_on_the_results": {"notes": ["By Löwdin's projections in the DFT code, Sb1's p orbital along the axis of Vzz holds 1.43 electrons, and the two across it 0.99 each on average; Sb2's p orbital along the axis of Vzz holds 1.43 electrons, and the two across it 0.99 each on average. These counts move charge from anions to cations, so they compare only between sites with like neighbours, and to about 0.03 electron. In our tests such counts followed large changes of a gradient, but not always those of about 10%.", "At La and Se, a coarser mesh of k-points may change the gradient by up to a quarter, or by 0.04 × 10²¹ V/m² where it is small.", "The remaining notes are on the crystal's structure and ground state.", "The ground state's bands, in r²SCAN+rVV10, touch or overlap only slightly, and that functional can close a real gap.", "We don't give the energy above the hull, which is in doubt."]}, "run_times": {"this_property": ["r²SCAN+rVV10 single point with electric field gradients (6 atoms, 2,352 k-points): 3.9 min on 4 vCPUs (Intel Xeon).", "r²SCAN+rVV10 single point with electric field gradients on a coarser k-mesh as a check (6 atoms, 1,125 k-points): 60 s on 4 vCPUs (Intel Xeon).", "r²SCAN+rVV10 single point (6 atoms, 512 k-points): 33 s on 4 vCPUs (AMD EPYC).", "Together these used 22 vCPU-minutes."]}}